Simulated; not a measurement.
{"formula": "BiIn3S4", "space_group": "Cc", "property": "doping limits", "method": {"name": "r²SCAN+rVV10 supercells of the charged native defects, at one k-point, corrected for their size, and set against HSE06's band edges", "program": "VASP 6.6.1, with our DFT code for the band edges and the permittivity, and pydefect 0.10.1 for the correction", "known_error": "Where two crystals' limits differed by 0.75 eV or more, the one with the lower value had reached the higher measured carrier density in 26 of 26 p-type pairs, mostly against three oxides, and 36 of 47 n-type ones, and in wide gaps the limits can be too hopeful by 0.7 eV or more."}, "notes": ["The limits are from vacancies of Bi, In and S; interstitial Bi, In and S; the antisites S on Bi, S on In, Bi on In, In on S, Bi on S and In on Bi. Of the sites of S, only three were calculated. Net charges are in brackets, with any spin. With its electrons paired, each is taken at its usual charges, or, if it has none, at growing charges of both signs, up to one that is too great for it, and beyond 4 only as far as its ions' full charges lead. Unpaired electrons are tried where one of those states has a level for them. A listed state needn't be the defect's stable one anywhere in the gap, and at a high charge may include carriers that the host traps beside it. The supercell has 48 atoms, and its images lie 10.4 Å apart. There, at one mean-value k-point, away from Γ, VASP relaxed 81 defect structures with PBEsol, and then, with r²SCAN+rVV10, each defect's best at each charge that it held. A relaxation stops, often at its first step in the second functional, once it is predicted to gain under 4 meV more in the first or 8 meV in the second, and that gain is counted. One that runs out of steps may have up to 50 meV left. The size correction (after Kumagai and Oba) uses a static permittivity of 15 to 21 by axis.", "A limit is the Fermi level at which the first of these native defects costs nothing, and says nothing of whether a dopant dissolves or is shallow.", "The remaining notes are on the crystal's structure and ground state.", "With spin–orbit coupling a gap in r²SCAN+rVV10 is usually too narrow, so it needn't be nearer the real one than the gap without."], "caution": "Some of these results are doubtful; see the notes after them.", "structure": {"cell": {"a": 13.401, "b": 7.148, "c": 8.696, "beta": 102.54}, "sites": [["Bi", "4a", 0, 0.0901, 0], ["In", "4a", 0.0297, 0.3911, 0.7802], ["In", "4a", 0.278, 0.0822, 0.6333], ["In", "4a", 0.3022, 0.3843, 0.287], ["S", "4a", 0.1734, 0.3974, 0.6315], ["S", "4a", 0.1995, 0.0974, 0.3321], ["S", "4a", 0.3701, 0.2204, 0.0705], ["S", "4a", 0.453, 0.2276, 0.7365]], "relaxed_in": "r²SCAN+rVV10", "starting_structure": "a calculated one from the Alexandria database"}, "values": {"host_band_gap_eV": 1.2, "p_type_limit_above_valence_band_eV": null, "n_type_limit_below_conduction_band_eV": -0.41, "growth_for_these_limits": "the best for each doping"}, "ground_state": {"method": "r²SCAN+rVV10", "program": "our DFT code", "energy_above_hull_meV_per_atom": 118, "magnetic_order": "none"}, "notes_on_the_results": {"notes": ["Aligned by the mean electrostatic potential, HSE06's valence-band top lies 0.22 eV below r²SCAN+rVV10's, and its conduction-band bottom 0.09 eV above r²SCAN+rVV10's, whose gap is 0.89 eV with the supercell's settings. These values leave out spin–orbit coupling, which narrows the ground state's gap by 0.13 eV. The chemical potentials are bounded by the crystal's competing phases, calculated in our DFT code with r²SCAN+rVV10 at 0 K. Any lower form of its own formula is ignored. These energies put the crystal 118 meV per atom above its competing phases of other formulas, so it is taken as level with them, which narrows the chemical potentials' range or fixes them. No growth is in equilibrium with so unstable a crystal. Its own atoms' chemical potentials are on average 0.12 eV higher than those that are used, and one element's may be many times that, which could shift a limit either way.", "p-type limit: not settled, since the whole cell rearranged around Bi on In (4+), which might pin first. The structures that did settle put it at 0.75 eV or more, counted from the valence-band top into the gap. With the Fermi level at that value, In on S (3+) costs nothing. This is with chemical potentials, counted from the elements at 0 K, of 0.00 eV for Bi, −0.43 eV for In and −1.00 eV for S, in equilibrium with elemental Bi, solid In₂S₃ from the Materials Project and solid BiInS (structure by analogy). The limit depends on how stable solid BiInS really is, for which only a predicted structure was used.", "In that growth, with the Fermi level at the valence-band top, the formation energies, in the order in which the donors would pin it, are −2.25 eV for In on S (3+), −1.25 eV for the S vacancy (2+), −0.92 eV for Bi on In (2+), −1.28 eV for interstitial In (3+), −0.61 eV for interstitial In (2+, spin 1/2), −0.56 eV for interstitial Bi (3+), −0.37 eV for In on S (2+, spin 1/2), −0.06 eV for interstitial In (+), −0.11 eV for interstitial Bi (2+, spin 1/2), −0.03 eV for the S vacancy (+, spin 1/2), 0.18 eV for S on Bi (+), 0.42 eV for In on S (+) and 1.66 eV for S on In (+). For interstitial Bi (5+) and S on In (3+) there is only a rough estimate from PBEsol, by which each would pin the Fermi level later. In on S (3+) has 3 S at 2.58 to 2.78 Å and 1 In at 2.89 Å, where S had 3 In at 2.55 to 2.62 Å (of which 2 In are now 3.69 to 4.01 Å away), and lies 0.8 Å off the site, and one In atom has moved 1.6 Å away from the defect's site.", "n-type limit: −0.41 eV, counted from the conduction-band bottom into the gap, and so inside the band. Only with the Fermi level there would the S vacancy (2−) cost nothing. This is in the same growth. The limit depends on how stable solid BiInS really is, for which only a predicted structure was used.", "In that growth, with the Fermi level at the conduction-band bottom, the formation energies, in the order in which the acceptors would pin it, are 0.81 eV for the S vacancy (2−), 1.03 eV for In on Bi (2−), 1.62 eV for the Bi vacancy (3−), 1.24 eV for the Bi vacancy (2−, spin 1/2), 3.16 eV for the Bi vacancy (5−), 2.57 eV for In on Bi (4−), 0.75 eV for Bi on S (−), 0.79 eV for the In vacancy (−), 0.88 eV for In on Bi (−, spin 1/2), 2.74 eV for In on S (3−) and 1.71 eV for In on S (−). Where a defect costs more at a greater charge, by these energies it never takes that charge with the Fermi level in the gap. Around the S vacancy (2−), one In atom nearby moves 1.0 Å towards the site, and then has 1 S at 2.58 Å, 1 In at 2.83 Å and 2 Bi at 2.97 to 3.03 Å, while one other In atom moves 0.7 Å away from the site.", "The S vacancy (−), the Bi vacancy (4−), interstitial S (2−), interstitial S (−), In on S (2−) and In on Bi (3−) are left out, since each doesn't hold that charge here, and gives electrons to the conduction band or to distant atoms. Whether a defect holds a charge was tested only in PBEsol or r²SCAN, so a state that is left out might be held with the Fermi level between r²SCAN's band edge and HSE06's. The n-type limit lies beyond r²SCAN's own band edge, so such a state could pin the Fermi level sooner. A hole or an electron in a wide orbital that is made of a band's own states is taken to move with that band's edge from r²SCAN to HSE06. The formation energies above include that change, which is 0.09 eV for the S vacancy (+, spin 1/2), 0.19 eV for the Bi vacancy (5−), 0.19 eV for In on S (3−) and 0.19 eV for In on Bi (4−).", "The remaining notes are on the crystal's structure and ground state.", "Spin–orbit coupling narrows the gap in r²SCAN+rVV10 little, if at all. In our tests on such compounds of Pb, Bi or Po, that gap was typically 20 to 30% narrower than HSE06's, which may itself be too wide."]}, "run_times": {"this_property": ["Our DFT code, r²SCAN single point, 2 runs (16 atoms): 21 s (30 k-points) and 37 s (120 k-points) on 4 vCPUs (Intel Xeon).", "Our DFT code, r²SCAN single point with band energies, 3 runs (16 atoms): from 15 s (48 k-points, bands at 4 k-points) to 47 s (72 k-points, bands at 22 k-points) on 4 vCPUs, summing to 1.8 min.", "Our DFT code, HSE06 single point with band energies (16 atoms, 36 k-points, bands at 1 k-point): 1.9 min on 16 vCPUs (AMD EPYC).", "Our DFT code, r²SCAN DFPT Γ-point phonons, permittivity and Born charges with their ground state (16 atoms, 72 k-points, 180-point k-mesh for the density and further k-points of its own for the field's response): 5.4 min on 16 vCPUs (Intel Xeon).", "pydefect, finite-size charge corrections, 106 runs: 1 to 3 s each on 4 vCPUs, summing to 3.6 min.", "Its runs, timed or not, include those on the perfect crystal, and any on an element, but not those behind its hull of competing phases."]}}